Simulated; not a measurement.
{"formula": "Sr3Fe2PdO9", "space_group": "P-3m1", "property": "Bader charges", "method": {"name": "r²SCAN+U (U = 2.5 eV on Fe), with Bader's analysis of the density", "program": "our DFT code", "known_error": "In our tests on over 100 crystals, our DFT code's and VASP's mean charges of an element differed by 0.01 e in the median, and by about 0.3 e at most, in perchlorates, where our DFT code's match a calculation with all the electrons."}, "notes": ["A Bader charge is not an oxidation state: in a salt it's usually smaller, and in an alloy it also counts how the atoms share the space.", "Our own script averages the atoms' charges, and gives any maximum of the density on a bond between two like atoms of a non-metal or metalloid to those atoms.", "Electrons between the atoms, as in an electride, count as an atom's unless the density has a maximum there.", "The remaining notes are on the crystal's structure and ground state.", "r²SCAN+U can choose the wrong magnetic order, or give one to a crystal that really has none."], "caution": "The crystal's structure or ground state is in some doubt; see the notes after the results.", "structure": {"cell": {"a": 5.488, "c": 6.728}, "sites": [["Sr", "1a", 0, 0, 0], ["Sr", "2d", "1/3", "2/3", 0.3368], ["Fe", "2d", "1/3", "2/3", 0.8368], ["Pd", "1b", 0, 0, 0.5], ["O", "3e", 0.5, 0, 0], ["O", "6i", 0.1694, 0.8306, 0.6717]], "relaxed_in": "r²SCAN+U (U = 2.5 eV on Fe)", "starting_structure": "a calculated one from the Alexandria database"}, "values": {"mean_charges_e": {"Sr": 1.64, "Fe": 1.96, "Pd": 1.53, "O": -1.15}, "mean_basin_volumes_Å3": {"Sr": 15.3, "Fe": 6.7, "Pd": 10.2, "O": 11.8}}, "ground_state": {"method": "r²SCAN+U", "program": "our DFT code", "energy_above_hull_meV_per_atom": 35, "magnetic_order": "ferromagnetic"}, "notes_on_the_results": {"notes": ["The remaining notes are on the crystal's structure and ground state.", "The crystal comes out as a metal with its U, which suits insulators: a U favours moments, and an order of charges or orbitals that would open a gap can be missed."]}, "run_times": {"this_property": ["Our DFT code, r²SCAN+U single point with Bader charges (15 atoms, 1,152 k-points, spin-polarised): 47 s on 16 vCPUs (AMD EPYC)."]}}